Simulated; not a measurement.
{"formula": "Ag8GeS6", "space_group": "Pna2_1", "property": "an insulator's band gap by Slater's half-occupation idea, a semilocal stand-in for GW", "method": {"name": "the DFT-1/2 method, starting from the crystal as relaxed in r²SCAN", "program": "VASP 6.6.1; Quantum ESPRESSO 7.5 for the free atoms' tabulated potentials", "run_in": "PBEsol-1/2", "in_general": "Ferreira, Marques and Teles's method (2008) adds to PBEsol the change in an atom's potential on losing half an electron, cut off to give the widest gap. It is self-consistent, without spin–orbit coupling. Against Tran and Blaha's measured gaps (2017), ours average 0.3 eV too wide for 32 semiconductors (at worst 1.0), and too narrow for five wide-gap oxides (0.5), seven wide-gap halides (1.0), and copper(I) oxide and halides (0.9). Quantum ESPRESSO's atomic code gives that change in the potential, and VASP the levels. Our own scripts trim the change, add it to the PAW data, choose the shells and radii, and find the band edges.", "caveats": ["Its base functional and its rule for d shells were kept here partly because the alternatives overshot measured gaps further, and this crystal may have been among those compared."]}, "notes": ["In plain PBEsol, the valence top's projection on the atoms' orbitals is 51% Ag d and 45% S p. Half an electron was taken from each of Ag 4d and S 3p."], "structure": {"cell": {"a": 15.187, "b": 7.489, "c": 10.618}, "sites": [["Ag", "4a", 0.0137, 0.0175, 0], ["Ag", "4a", 0.059, 0.2337, 0.2236], ["Ag", "4a", 0.0683, 0.5725, 0.9048], ["Ag", "4a", 0.0911, 0.6064, 0.5825], ["Ag", "4a", 0.1324, 0.2698, 0.7582], ["Ag", "4a", 0.2234, 0.0057, 0.9714], ["Ag", "4a", 0.2305, 0.8765, 0.5755], ["Ag", "4a", 0.2407, 0.6353, 0.7945], ["Ge", "4a", 0.1234, 0.7317, 0.2372], ["S", "4a", 0.004, 0.7274, 0.1164], ["S", "4a", 0.1139, 0.8259, 0.7549], ["S", "4a", 0.1204, 0.2709, -0.0056], ["S", "4a", 0.1217, 0.4942, 0.3631], ["S", "4a", 0.1276, 0.9727, 0.3612], ["S", "4a", 0.2402, 0.7286, 0.1125]], "relaxed_in": "r²SCAN", "starting_structure": "a measured one from the Crystallography Open Database"}, "values": {"band_gap_in_PBEsol-1/2_in_eV": 1.64, "excess_of_the_least_direct_gap_over_the_band_gap_in_PBEsol-1/2_in_eV": 0}, "notes_on_the_results": {"notes": ["Band gap in PBEsol-1/2, by VASP, on the structure that r²SCAN gave: 1.64 eV, direct, at Γ.", "The radii were scanned on a coarser k-mesh, where plain PBEsol gives a gap of 0.52 eV. Each shell was scanned with the other kept shells corrected. With Ag 4d's potential cut off at 1.01, 1.18 and 1.39 Å, the gap is 1.57, 1.64 and 1.56 eV, against 0.96 without it, so 1.18 Å was taken. With S 3p's potential cut off at 1.57, 1.84 and 2.15 Å, the gap is 1.51, 1.64 and 1.51 eV, against 0.82 without it, so 1.84 Å was taken.", "With the correction, the projection is 50% Ag d and 47% S p at the valence top, and 36% S s, 22% Ag s, 17% Ag d, 14% S p and 10% Ge s at the conduction bottom. Only 53% of the bottom projects on the atoms' orbitals, so much of it lies outside their spheres, which those shares don't show.", "Band gap in r²SCAN itself, by our DFT code in the ground state: 0.95 eV, direct, at Γ."]}, "run_times": {"this_calculation": ["VASP, PBEsol-1/2 ground state and band-edge search, with the coarser runs that choose the correction (60 atoms, 16 k-points): 6.0 h on 60 vCPUs (AMD EPYC)."]}}